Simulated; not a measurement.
{"formula": "Sc3ZrIn", "space_group": "C2/m", "property": "a calculation that gave no result", "of": {"calculation": "magnetocrystalline anisotropy", "settings": {"functional": "r2SCAN", "self-consistent": false}}, "method": {"name": "magnetocrystalline anisotropy, for the crystal as relaxed in r²SCAN", "program": "dft"}, "notes": ["The remaining notes are on the crystal's structure and ground state.", "r²SCAN can give a metal moments that are too large, or that the real one lacks, and can choose the wrong order."], "caution": "The crystal's structure or ground state is in some doubt; see the notes after the results.", "structure": {"cell": {"a": 18.767, "b": 3.374, "c": 7.64, "beta": 103.03}, "sites": [["Sc", "4i", -0.0052, 0, 0.2876], ["Sc", "4i", 0.2018, 0, 0.3213], ["Sc", "4i", 0.1872, 0, 0.8699], ["Zr", "4i", 0.4189, 0, 0.9475], ["In", "4i", 0.383, 0, 0.463]], "relaxed_in": "r²SCAN", "starting_structure": "a calculated one from the Alexandria database"}, "ground_state": {"method": "r²SCAN", "program": "dft", "energy_above_hull_meV_per_atom": 75, "magnetic_order": "ferromagnetic", "kind_of_order_is_decided_in_this_method": false}, "notes_on_the_results": {"notes": ["The anisotropy is not settled, since the spins' response to spin–orbit coupling could not be solved.", "The remaining notes are on the crystal's structure and ground state.", "The magnetic order is undecided, since the lowest states are too close to rank with confidence."]}, "run_times": {"this_calculation": ["r²SCAN single point with force-theorem magnetic anisotropy, stopped by an error (10 atoms, 225 k-points, spin-polarised): 55 s on 16 vCPUs (AMD EPYC)."]}}